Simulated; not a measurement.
{"formula": "TlAlIrO6", "space_group": "P-31c", "property": "relaxed structure and formation energy", "method": {"name": "r²SCAN", "program": "dft", "known_error": "On oxides and halides in our tests, it missed measured formation enthalpies by 0.07 eV per atom and volumes by 1% on average. Its competing phases and elements may have used any of our builds. Put on one zero, their energies agreed within 0.13 meV per atom in nine of ten, but about one magnetic run in fifty ended in another state."}, "notes": ["A learned potential took the relaxation's first steps, and DFT finished it. No distortion of lower symmetry was looked for, except any that an order of spins or orbitals brings, so the crystal may be unstable against one.", "The values with spin–orbit coupling rest on a further run, with no atom moved and the spins started along c. All the others leave it out.", "The hull is built from a list of measured and predicted phases of these elements, in the same method. Most of those were relaxed by a learned potential and then loosely by DFT, which in a few left the potential's cell as it was.", "In our tests the cohesive energies of 22 transition metals missed by 0.4 eV per atom on average, and a compound carries its elements' errors in proportion.", "Without spin–orbit coupling, which lowers free atoms of Tl, Pb, Bi and Po, the cohesive energy is too high.", "The formation energy is relative to hcp Tl, fcc Al, fcc Ir and O₂ molecules.", "Our list of phases has no other structure of this formula, so none was compared.", "Its gap is called direct or indirect in the zone of the magnetic cell, which is twice as large as the crystal's primitive cell and folds its bands.", "The magnetic orders were compared without spin–orbit coupling, which is strong on Ir, and can change which is lowest.", "r²SCAN can choose the wrong magnetic order, or give one to a crystal that really has none."], "caution": "Some of these results are doubtful; see the notes after them.", "values": {"formation_energy_eV_per_atom": -1.425, "energy_above_hull_meV_per_atom": 62, "cohesive_energy_eV_per_atom": 4.74, "band_gap_eV": 0.46, "gap_is_direct": false, "least_direct_gap_eV": 0.51, "density_g_per_cm3": 8.33, "volume_Å3_per_atom": 11.51, "magnetic_order": "antiferromagnetic", "kind_of_order_is_decided_in_this_method": false, "net_moment_μB_per_formula_unit": 0.0, "formation_energy_with_spin_orbit_eV_per_atom": -1.423, "band_gap_with_spin_orbit_eV": 0.42, "dimensions_of_bonding": 3, "is_polar": false, "nearest_neighbours_Å": {"Al–O": 1.89, "Ir–O": 1.92, "Tl–O": 2.27}, "neighbours": {"Tl": "6 O at 2.27 Å [TlO₆ octahedron]", "Al": "6 O at 1.89 Å [AlO₆ octahedron, angles 81 to 93°]", "Ir": "6 O at 1.92 Å [IrO₆ octahedron, angles 80 to 94°]", "O": "1 Al at 1.89 Å, 1 Ir at 1.92 Å (Al–O–Ir 100°) and 1 Tl at 2.27 Å"}, "shortest_distances_of_other_pairs_Å": {"Al–Ir": 2.91, "Tl–Al": 3.74, "Tl–Ir": 3.74}, "lowest_mixture_of_other_formulas": [{"formula": "Tl2Ir2O7", "space_group": "Fd-3m", "share_of_atoms": 0.611, "formation_energy_eV_per_atom": -0.925, "structure_is_from": "Alexandria"}, {"formula": "Al2O3", "space_group": "R-3c", "share_of_atoms": 0.278, "formation_energy_eV_per_atom": -3.308, "structure_is_from": "the Materials Project"}, {"formula": "O2", "space_group": "C2/m", "share_of_atoms": 0.111, "formation_energy_eV_per_atom": -0.028, "structure_is_from": "the Materials Project"}], "energy_above_that_mixture_meV_per_atom": 62}, "structure": {"cell": {"a": 5.042, "c": 9.408}, "sites": [["Tl", "2b", 0, 0, 0], ["Al", "2c", "1/3", "2/3", 0.25], ["Ir", "2d", "2/3", "1/3", 0.25], ["O", "12i", 0.0045, 0.3698, 0.1402]], "relaxed_in": "r²SCAN", "before_relaxation": {"source": "a calculated one from the Alexandria database", "space_group": "P-31c", "cell": {"a": 5.114, "c": 9.553}, "sites": [["Tl", "2b", 0, 0, 0], ["Al", "2c", "1/3", "2/3", 0.25], ["Ir", "2d", "2/3", "1/3", 0.25], ["O", "12i", 0.005, 0.3731, 0.1406]]}}, "notes_on_the_results": {"notes": ["Through its 6 O, Tl shares corners with 6 Al and 6 Ir. Through its 6 O, Al shares edges with 3 Ir, and corners with 6 Tl. Through its 6 O, Ir shares edges with 3 Al, and corners with 6 Tl.", "The magnetic order is undecided, since the states that were compared may fill their orbitals differently.", "Spin–orbit coupling changes the gap by at most a third, and on average narrows the direct gaps by under a third of the least one, so the bands are taken not to be inverted by it. Its band edges weren't searched for again with spin–orbit coupling, so its gap with that may be too wide.", "Without a U, the gap in r²SCAN of a compound with moments on an open d shell can be several times too narrow."]}, "run_times": {"relaxation_and_ground_state": ["The learned potential PET-MAD, first guess at the structure, which DFT may not use (18 atoms): 11 s on 4 vCPUs (AMD EPYC).", "r²SCAN single point, 6 runs (18 atoms): from 4 s (75 k-points, spin-polarised, light settings) to 10 s (108 k-points, spin-polarised, light settings) on 4 vCPUs (AMD EPYC), summing to 39 s.", "r²SCAN single point, 9 runs (spin-polarised): from 6 s (18 atoms, 75 k-points, light settings) to 29 s (36 atoms, 72 k-points, light settings) on 16 vCPUs, summing to 1.8 min.", "r²SCAN relaxation, 2 runs (spin-polarised, 5 steps): 18 s (18 atoms, 256 k-points) and 65 s (36 atoms, 54 k-points) on 16 vCPUs (Intel Xeon).", "r²SCAN single point with band energies, 4 runs (36 atoms, spin-polarised): from 13 s (90 k-points, bands at 11 k-points) to 53 s (90 k-points, bands at 34 k-points) on 16 vCPUs, summing to 2.2 min.", "r²SCAN+SOC single point with band energies (36 atoms, 36 k-points, bands at 13 k-points): 72 s on 16 vCPUs (Intel Xeon).", "Together these used 1.8 vCPU-hours."]}}